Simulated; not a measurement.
{"formula": "Mn3FePd12", "space_group": "P4/mmm", "property": "Bader charges", "method": {"name": "r²SCAN, with Bader's analysis of the density", "program": "our DFT code", "known_error": "In our tests on over 100 crystals, our DFT code's and VASP's mean charges of an element differed by 0.01 e in the median, and by about 0.3 e at most, in perchlorates, where our DFT code's match a calculation with all the electrons."}, "notes": ["Sites are numbered by element in the order of the structure's list, and are given only where an element's atoms differ by 0.05 e or more.", "A Bader charge is not an oxidation state: in a salt it's usually smaller, and in an alloy it also counts how the atoms share the space.", "Our own script averages the atoms' charges, and gives any maximum of the density on a bond between two like atoms of a non-metal or metalloid to those atoms.", "Electrons between the atoms, as in an electride, count as an atom's unless the density has a maximum there.", "The remaining notes are on the crystal's structure and ground state.", "r²SCAN puts the magnetic metals Cr, Fe and Co too low in energy beside many of their compounds, so one that has been made can seem unstable, most of all where that element is among its competing phases.", "r²SCAN can give a metal moments that are too large, or that the real one lacks, and can choose the wrong order."], "structure": {"cell": {"a": 3.889, "c": 15.564}, "sites": [["Mn", "1a", 0, 0, 0], ["Mn", "2g", 0, 0, 0.2515], ["Fe", "1b", 0, 0, 0.5], ["Pd", "1c", 0.5, 0.5, 0], ["Pd", "1d", 0.5, 0.5, 0.5], ["Pd", "2h", 0.5, 0.5, 0.2519], ["Pd", "4i", 0, 0.5, 0.1259], ["Pd", "4i", 0, 0.5, 0.3784]], "relaxed_in": "r²SCAN", "starting_structure": "a calculated one from the Alexandria database"}, "values": {"mean_charges_e": {"Mn": 0.96, "Fe": 0.85, "Pd": -0.31}, "charges_of_unlike_sites_e": {"Pd1": -0.33, "Pd2": -0.26, "Pd3": -0.33, "Pd4": -0.32, "Pd5": -0.3}, "mean_basin_volumes_Å3": {"Mn": 10.8, "Fe": 10.7, "Pd": 16.0}}, "ground_state": {"method": "r²SCAN", "program": "our DFT code", "energy_above_hull_meV_per_atom": 3, "magnetic_order": "ferromagnetic"}, "run_times": {"this_property": ["Our DFT code, r²SCAN single point with Bader charges (16 atoms, 864 k-points, spin-polarised): 47 s on 16 vCPUs (AMD EPYC)."]}}